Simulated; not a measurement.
{"formula": "Cs2KReO4", "space_group": "I-4", "property": "relaxed structure and formation energy", "method": {"name": "r²SCAN", "program": "dft", "known_error": "On oxides and halides in our tests, it missed measured formation enthalpies by 0.07 eV per atom and volumes by 1% on average. Its competing phases and elements may have used any of our builds. Put on one zero, their energies agreed within 0.13 meV per atom in nine of ten, but about one magnetic run in fifty ended in another state."}, "notes": ["A learned potential took the relaxation's first steps, and DFT finished it. No distortion of lower symmetry was looked for, except any that an order of spins or orbitals brings, so the crystal may be unstable against one.", "The values with spin–orbit coupling rest on a further run, with no atom moved. All the others leave it out.", "The hull is built from a list of measured and predicted phases of these elements, in the same method. Most of those were relaxed by a learned potential and then loosely by DFT, which in a few left the potential's cell as it was.", "In our tests the cohesive energies of 22 transition metals missed by 0.4 eV per atom on average, and a compound carries its elements' errors in proportion.", "A label such as Cs1 counts that element's sites, in the structure's order.", "The formation energy is relative to bcc Cs, bcc K, hcp Re and O₂ molecules.", "Our list of phases has no other structure of this formula, so none was compared.", "The gap in r²SCAN is typically 20 to 30% too narrow, by our tests."], "structure": {"cell": {"a": 6.646, "c": 8.05}, "sites": [["Cs", "2a", 0, 0, 0], ["Cs", "2c", 0, 0.5, 0.25], ["K", "2b", 0, 0, 0.5], ["Re", "2d", 0, 0.5, 0.75], ["O", "8g", 0.1612, 0.2917, 0.6891]], "relaxed_in": "r²SCAN", "before_relaxation": {"source": "a calculated one from the Alexandria database", "space_group": "I-4", "cell": {"a": 6.707, "c": 8.313}, "sites": [["Cs", "2a", 0, 0, 0], ["Cs", "2c", 0, 0.5, 0.25], ["K", "2b", 0, 0, 0.5], ["Re", "2d", 0, 0.5, 0.75], ["O", "8g", 0.1608, 0.2904, 0.6896]]}}, "values": {"formation_energy_eV_per_atom": -1.816, "energy_above_hull_meV_per_atom": 8, "cohesive_energy_eV_per_atom": 4.46, "band_gap_eV": 2.02, "gap_is_direct": false, "least_direct_gap_eV": 2.2, "density_g_per_cm3": 5.19, "volume_Å3_per_atom": 22.22, "magnetic_order": "none", "formation_energy_with_spin_orbit_eV_per_atom": -1.81, "band_gap_with_spin_orbit_eV": 1.98, "least_direct_gap_with_spin_orbit_eV": 2.2, "dimensions_of_bonding": 3, "is_polar": false, "nearest_neighbours_Å": {"Re–O": 1.82, "K–O": 2.69, "Cs–O": 3.01}, "neighbours": {"Cs1": "8 O (4 at 3.05 and 4 at 3.34 Å)", "Cs2": "4 O at 3.01 Å [CsO₄, with angles of 92 and 161°; 4 more O at 3.94 Å]", "K": "4 O at 2.69 Å [KO₄ tetrahedron]", "Re": "4 O at 1.82 Å [ReO₄, with angles of 94 and 149°]", "O": "1 Re at 1.82 Å, 1 K at 2.69 Å and 3 Cs (1 at 3.01, 1 at 3.05 and 1 at 3.34 Å)"}, "shortest_distances_of_other_pairs_Å": {"Cs–Cs": 3.88, "Cs–K": 3.88, "Cs–Re": 3.88, "K–Re": 3.88}, "lowest_mixture_of_other_formulas": [{"formula": "Cs3ReO4", "space_group": "I-42m", "share_of_atoms": 0.667, "formation_energy_eV_per_atom": -1.813, "structure_is_from": "Alexandria"}, {"formula": "K2ReO3", "space_group": "P6_3/mcm", "share_of_atoms": 0.167, "formation_energy_eV_per_atom": -1.848, "structure_is_by_analogy": true}, {"formula": "K5ReO6", "space_group": "C2/m", "share_of_atoms": 0.167, "formation_energy_eV_per_atom": -1.845, "structure_is_by_analogy": true}], "energy_above_that_mixture_meV_per_atom": 8}, "notes_on_the_results": {"notes": ["No moments survive from a start with parallel spins.", "The band gap is indirect, from the zone-boundary point k = (0.5, 0.5, 0.5) to the zone-boundary point k = (0, 0, 1). The least direct gap lies at the zone-boundary point k = (0.5, 0, 0.5). Here k is in the reciprocal axes of the conventional cell."]}, "run_times": {"relaxation_and_ground_state": ["The learned potential PET-MAD, first guess at the structure, which DFT may not use (8 atoms): 10 s on 4 vCPUs (AMD EPYC).", "r²SCAN single point, 3 runs (8 atoms): from 9 s (45 k-points) to 23 s (4×4×4 k-mesh, spin-polarised) on 4 vCPUs (Intel Xeon), summing to 49 s.", "r²SCAN relaxation (8 atoms, 4×4×4 k-mesh, 6 steps): 21 s on 4 vCPUs (Intel Xeon).", "r²SCAN single point with band energies, 3 runs (8 atoms, 4×4×4 k-mesh): from 14 s (bands at 15 k-points) to 25 s (bands at 76 k-points) on 4 vCPUs (Intel Xeon), summing to 60 s.", "r²SCAN+SOC single point with band energies (8 atoms, 45 k-points, bands at 9 k-points): 21 s on 4 vCPUs (Intel Xeon).", "Together these used 11 vCPU-minutes."]}}